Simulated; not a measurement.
{"formula": "Ni5RhIn3Sn3", "space_group": "Pmm2", "property": "band gap", "method": {"name": "HSE06, without phonons or spin–orbit coupling", "program": "dft", "known_error": "In our tests HSE06 closed several narrow gaps, of up to 0.3 eV, and an optical one of 0.75 eV. A zero can also be false where the real crystal has a lower symmetry."}, "structure": {"cell": {"a": 4.387, "b": 5.227, "c": 9.126}, "sites": [["Ni", "1a", 0, 0, 0], ["Ni", "2g", 0, 0.2473, 0.2437], ["Ni", "2g", 0, 0.2486, 0.7564], ["Rh", "1b", 0, 0.5, 0.5017], ["In", "1c", 0.5, 0, 0.1644], ["In", "1c", 0.5, 0, 0.8375], ["In", "1d", 0.5, 0.5, 0.3245], ["Sn", "1a", 0, 0, 0.4971], ["Sn", "1b", 0, 0.5, 0.002], ["Sn", "1d", 0.5, 0.5, 0.6729]], "relaxed_in": "r²SCAN", "starting_structure": "a calculated one, made by putting other elements into a structure from the Materials Project or the Crystallography Open Database and relaxing it with the learned potential PET-OMat"}, "values": {"band_gap_eV": 0.0, "band_gap_with_spin_orbit_eV": null}, "ground_state": {"method": "r²SCAN", "program": "dft", "energy_above_hull_meV_per_atom": 34, "band_gap_eV": 0.0, "band_gap_with_spin_orbit_eV": 0.0, "magnetic_order": "none"}, "notes_on_the_results": {"notes": ["HSE06 with spin–orbit coupling wasn't run, since so plain a metal would have no gap with it either."]}, "run_times": {"this_property": ["HSE06 single point with band energies (12 atoms, 90 k-points, bands at 11 k-points): 62 s on 16 vCPUs (AMD EPYC)."]}}